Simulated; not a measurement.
{"formula": "Fe6AlGe", "space_group": "P4/mmm", "property": "orbital make-up of the electronic states", "method": {"name": "r²SCAN, with Löwdin's projections of the states", "program": "our DFT code", "known_error": "In our tests on 61 crystals, our DFT code and VASP agreed within 0.05 eV on a centre and 1 point on a share nine times in ten, but another choice of orbitals often changes a share by 10 to 60% of itself, and typically moves a centre by 0.1 eV, or by 0.3 for an early metal's d and 0.7 for a metal's p."}, "notes": ["Our DFT code projects the states on free atoms' orbitals, made orthogonal by Löwdin's method, and our own script averages over energy, so counts and shares are approximate.", "A shell's centre is the mean energy of the middle 80% of its filled states, over all its element's atoms, and its marks are the means around their 10% and 90% points. Its count includes its share of the bonds, so a formally empty shell has one too.", "Energies are from the Fermi level, and states are counted down to −12 eV, or −17 for Al 3p, Ge 4s and Ge 4p. A shell may have gaps between its marks, so its centre is a mean and needn't be a level. Weight in a distant band can pull a mark far out, and the centre too.", "Densities of states are of both spins, and are converged to about 5%, except beside narrow peaks and in dips. Those at the Fermi level are averaged over about 0.1 eV, so beside a steep edge they take in its tail.", "The rest of the states lies in shells that aren't named, such as most elements' outer s, or in no orbital, as between the atoms. Most metals' empty p shells aren't projected on, so their neighbours' counts and shares take in part of that weight.", "The remaining notes are on the crystal's structure and ground state.", "r²SCAN puts the magnetic metals Cr, Fe and Co too low in energy beside many of their compounds, so one that has been made can seem unstable, most of all where that element is among its competing phases.", "r²SCAN can give a metal moments that are too large, or that the real one lacks, and can choose the wrong order."], "caution": "The crystal's structure or ground state is in some doubt; see the notes after the results.", "structure": {"cell": {"a": 3.858, "c": 6.522}, "sites": [["Fe", "1a", 0, 0, 0], ["Fe", "1d", 0.5, 0.5, 0.5], ["Fe", "4i", 0, 0.5, 0.2494], ["Al", "1b", 0, 0, 0.5], ["Ge", "1c", 0.5, 0.5, 0]], "relaxed_in": "r²SCAN", "starting_structure": "a calculated one from the Open Quantum Materials Database"}, "values": {"filled_shells": {"Fe 3d": {"electrons_per_atom": 6.8, "centre_eV": -2.7, "lower_mark_eV": -4.8, "upper_mark_eV": -0.9}, "Al 3p": {"electrons_per_atom": 2.7, "centre_eV": -3.82, "lower_mark_eV": -6.6, "upper_mark_eV": -1.1}, "Ge 4s": {"electrons_per_atom": 1.5, "centre_eV": -10.09, "lower_mark_eV": -11.5, "upper_mark_eV": -4.6}, "Ge 4p": {"electrons_per_atom": 3.4, "centre_eV": -4.6, "lower_mark_eV": -6.8, "upper_mark_eV": -1.5}}, "states_at_the_fermi_level_per_eV_per_atom": 0.55, "mean_states_per_eV_per_atom_in_ranges_from_the_fermi_level": {"−1.5 to 0 eV": 0.86, "−0.3 to 0 eV": 0.54, "0 to 0.3 eV": 0.69, "0 to 1.5 eV": 0.61}, "shares_at_the_fermi_level_percent": {"Fe 3d": 77, "Al 3p": 6, "Ge 4p": 6, "Ge 4s": 1, "the rest": 11}, "states_at_the_fermi_level_per_eV_per_atom_of_its_element": {"Fe 3d": 0.57, "Al 3p": 0.25, "Ge 4s": 0.05, "Ge 4p": 0.25}}, "ground_state": {"method": "r²SCAN", "program": "our DFT code", "energy_above_hull_meV_per_atom": 32, "magnetic_order": "ferromagnetic"}, "notes_on_the_results": {"notes": ["Within 1.5 eV of the Fermi level the density of states, per eV and atom and averaged over about 0.1 eV, is highest (1.55) at the lower end of that range. Within 1.5 eV of the Fermi level it is lowest (0.41) at +0.90 eV.", "The remaining notes are on the crystal's structure and ground state.", "Another structure of this formula, one built by analogy with a form of Ni₆AlGe, in space group P4/mmm too but with its atoms arranged differently, lies 27 meV per atom below the crystal."]}, "run_times": {"this_property": ["Our DFT code, r²SCAN single point with density of states (8 atoms, 486 k-points, 2,890-point k-mesh for the density of states, spin-polarised): 16 s on 16 vCPUs (AMD EPYC)."]}}